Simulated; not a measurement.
{"film": "amorphous Ga–Zn oxide (Ga:Zn = 1:2)", "defect": "one added H", "method": "Plane-wave PAW DFT in VASP 6.6.1, with the potentials In_d, Ga_d_GW, Zn, O and H, at 450 eV, in a periodic amorphous cell of about 72 metal atoms, made self-consistent at the one k-point (¼, ¼, ¼). Each run begins with a rough one in PBEsol, which in a charged cell gives a BRMIX warning, as it starts from neutral atoms. Every run is a single point at a structure that r²SCAN relaxed in our DFT code, in a cell that a learned potential had quenched. A defect's structure is a minimum from a search about one site. It needn't be the lowest there, nor its charge the stable one. The cell has one defect for about 100 O, and a uniform background cancels any charge. Its O are matched to the perfect film's by the least movement, which also names any vacant site, and a distance from the defect is from the nearest of that site and its H. r²SCAN and LAK are meta-GGAs, and HSE06 is a screened hybrid. A shift is a core electron's binding energy, as XPS sees it, less its element's mean in the perfect cell. An initial-state shift has no hole, and is that of the depth of r²SCAN's 1s level, for the metals too. A shift with the hole comes from the cost in total energy of taking an electron from one atom's O 1s, In 3d, Ga 2p or Zn 2p shell and out of the cell, while the valence electrons relax, without spin, and the atoms and the other core electrons are held. That cost less the 1s level's depth is set against its mean over eight O, or two atoms of that metal, drawn at random from the perfect cell, and the difference is added to the initial-state shift. A defect's cell is aligned with the perfect one on the levels of the half of the atoms that lie furthest from the defect. The atoms described are any hydroxyl's O, the nearest metal to any H on metal and, where electrons are trapped, the nearby metal or pair of metals whose spheres gain most s electrons in r²SCAN. Beside an H, those must also match the metals that hold the electrons in our DFT code. If that leaves no O or no metal, the most changed one is added, which is that within 4 Å whose 1s level the defect moves most, up or down. In, Ga and Zn count as bonded to O within 2.65, 2.35 and 2.5 Å, and to H within 2.45, 2.2 and 2.25, and H to O within 1.3.", "film's_making": "The film is modelled by 7 cubic, periodic and stoichiometric cells of 156 atoms, with no surface and no hydrogen of their own. A learned potential cooled each from a melt, at 30 K/ps from 1,900 to 700 K, at no pressure. Most compositions were cooled more slowly, but those like this one then tend to crystallise. 1 more of this film's cells was dropped for beginning to crystallise. r²SCAN relaxed the cells to zero pressure, though a cube keeps a shear stress of about 1 GPa, and aged them: it put a vacancy (neutral, and +2) or a proton at each O, or a hydride beside each metal atom, relaxed, undid that and relaxed again, and kept any form that was over 0.04 eV lower with no O–O or metal–metal bond. A wider search can still find lower ones. A sputtered or ALD film isn't made so, and its structure may differ.", "known_errors": "An initial-state shift can have the wrong sign beside a defect: in our first 450 or so defects, r²SCAN's hole added 0.4 to 1.0 eV at a hydroxyl, and took 0.3 to 1.0 eV from a metal with trapped electrons, 0.2 ± 0.1 from a hydride's metal and 0.1 ± 0.2 from an O beside a vacancy. Beside a charged defect that was alone, with no free carriers, the shifts would be roughly 0.2 eV higher for each positive charge and lower for each negative one, which can be 100% of them, and that isn't added. The few drawn atoms leave the zero of the shifts with a hole unsure by about 0.04 eV, or 8% of a shift of 0.5 eV. In five defects' cells, a cutoff of 600 eV or four k-points moved r²SCAN's shifts by at most 0.01 eV, or 2% of their mean size. Between gases, such shifts were within about 5% of those of PySCF with all electrons, though each metal had only two or three gases. No larger cell was tried, and no second code has repeated a film.", "lab_check": "Against hydroxyls' measured O 1s shifts in eight crystalline hydroxides and oxyhydroxides, r²SCAN's were 14% (0.16 eV) off on average, mostly too small, which passes our bar of 25%. LAK's and HSE06's were 12% off. In amorphous InGaZnO₄, ZnGa₂O₄ and ZnAl₂O₄, seven separations of O 1s from a metal's line, less the same in that metal's own oxide, were 92% (0.23 eV) off in r²SCAN, which misses that bar, though the sources themselves scatter by 0.1 to 0.3 eV. The shifts of metal–metal bonds in GaSe and InSe had the right sign and were 33% too small, but are too few for a test. No shift at a vacancy or a hydride was checked.", "series": "XPS shifts: added H atoms in amorphous Ga–Zn oxide (Ga:Zn = 1:2)", "cell": {"name": "cell 1, site 117", "atoms_with_no_defect": "Ga24 Zn48 O84", "side_Å": 12.56, "film's_density_g/cm³": 5.14}, "charge": "+1", "hydrogen_is": "a hydroxyl", "atoms_within_4_Å_of_the_defect_or_described_below,_by_their_numbers_in_this_cell,_xyz_in_Å": "H 156: 0.00 0.00 0.00; O 99: -0.34 -0.92 -0.09; O 88: 0.15 1.69 -0.30; Ga 16: 0.16 -1.52 -1.80; Zn 45: -1.65 -1.08 1.40; Zn 55: -0.60 1.29 -1.98; O 117: 0.78 0.05 -2.55; Zn 33: 1.45 -1.42 1.81; O 106: -1.92 0.86 1.74; O 94: 2.65 -1.06 0.35; Zn 51: -0.65 2.59 1.20; O 134: -0.24 -1.09 2.78; Ga 9: 1.76 2.60 -0.48; O 74: 1.29 -2.92 -1.52; O 83: -1.44 -2.03 -2.57; Zn 67: -1.11 0.70 3.59; O 89: -2.16 0.99 -3.00; Ga 7: -3.27 1.82 0.94; O 112: -3.02 -2.36 0.65; Zn 42: 3.88 0.33 0.48; O 85: 2.12 2.48 -2.31", "about_this_form": ["The film doesn't go back once this defect is undone, so its changes include a lasting rearrangement."], "atoms": [{"line": "O 1s of atom 99", "is": "a hydroxyl's O", "neighbours_(and_how_many_O_each_metal_has)": "Ga at 1.88 Å (4 O), Zn at 1.99 Å (4 O); H at 0.989 Å", "from_the_defect_Å": 0.99, "in_the_perfect_film": "Ga at 1.88 Å (4 O), Zn at 1.92 Å (4 O), Zn at 2.05 Å (4 O), Zn at 2.18 Å (5 O)", "moved_from_there_Å": 1.06, "initial-state_shift_in_r²SCAN_eV": 0.48, "of_which_the_change_from_the_perfect_film_eV": 0.8, "shift_with_the_hole_eV": {"r²SCAN": 1.12, "LAK": 1.24, "HSE06": 1.13}}, {"line": "Zn 2p of atom 55", "is": "the most changed metal within 4 Å", "neighbours": "O at 1.88, 1.89 and 1.93 Å; nearest metal Ga at 2.91 Å", "from_the_defect_Å": 2.44, "in_the_perfect_film": "O at 1.87, 1.97, 2.00 and 2.05 Å; nearest metal Ga at 2.65 Å", "moved_from_there_Å": 0.63, "initial-state_shift_in_r²SCAN_eV": 1.21, "of_which_the_change_from_the_perfect_film_eV": 1.01, "shift_with_the_hole_eV": {"r²SCAN": 1.06, "LAK": 1.07, "HSE06": 1.12}}], "other_atoms_within_4_Å": {"columns": "the atom (and its neighbours), its distance from the defect in Å, its initial-state shift in r²SCAN, and the change in that from the perfect film, in eV", "rows": ["O 88 (GaZn2) 1.73 0.30 0.48", "Ga 16 (4 O) 2.36 0.09 0.19", "Zn 45 (4 O) 2.42 0.21 0.21", "O 117 (Ga2Zn) 2.66 -0.01 0.30", "Zn 33 (4 O) 2.72 -0.03 -0.26", "O 106 (GaZn3) 2.73 -0.07 -0.01", "O 94 (Zn3) 2.87 -0.67 -0.14", "Zn 51 (5 O) 2.93 0.10 0.10", "O 134 (Zn4) 2.99 -0.31 -0.24", "Ga 9 (4 O) 3.17 0.12 0.16", "O 74 (Ga2Zn) 3.54 0.24 -0.04", "O 83 (GaZn3) 3.58 0.21 0.35", "Zn 67 (4 O) 3.82 -0.02 -0.16", "O 89 (GaZn3) 3.83 0.85 0.18", "Ga 7 (4 O) 3.85 -0.17 -0.05", "O 112 (Ga2Zn2) 3.89 1.01 0.51", "Zn 42 (4 O) 3.93 -0.31 -0.06", "O 85 (Ga3) 4.00 -0.03 -0.01"]}, "initial-state_shifts_in_r²SCAN_of_the_cell's_83_O_other_than_a_hydroxyl's": {"mean_change_from_the_perfect_film_of_the_10_within_4_Å_eV": 0.14, "greatest_eV": {"here": 1.01, "at_the_same_sites_in_the_perfect_film": 1.04}, "number_over_+0.8_eV": {"here": 5, "at_the_same_sites_in_the_perfect_film": 3}}, "rough_addition_to_the_shifts_beside_the_defect_if_it_were_alone,_with_no_background_or_free_carriers,_as_a_point_charge_in_the_film's_calculated_static_permittivity_eV": 0.25, "mean_seconds_for_one_hole_on_16_vCPUs,_with_the_last_two_starting_from_r²SCAN's_orbitals": {"the start in PBEsol": 219, "r²SCAN": 264, "LAK": 266, "HSE06": 2329}, "run_times": ["r²SCAN ground state, with core levels and field gradients, in VASP, 2 runs (156 to 157 atoms): 458 to 930 s each on 16 vCPUs (AMD EPYC, Intel Xeon).", "single points with a core hole in r²SCAN, then LAK, then HSE06, in VASP, 2 runs (157 atoms): 2,748 to 3,411 s each on 16 vCPUs (Intel Xeon).", "LAK ground state, with core levels and field gradients, in VASP (157 atoms): 488 s on 16 vCPUs (Intel Xeon).", "HSE06 ground state, with core levels and field gradients, in VASP (157 atoms): 2,877 s on 16 vCPUs (AMD EPYC)."]}